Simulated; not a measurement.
{"formula": "LiBa2IO6", "space_group": "Fm-3m", "property": "electric field gradients and quadrupole couplings", "method": {"name": "r²SCAN", "program": "dft", "known_error": "In our tests on 74 crystals, 83 quadrupole couplings of various elements lay typically 10% from the measured ones, and within 25% four times in five, though small ones can be far off."}, "notes": ["The gradients are for atoms at rest. Vzz is the tensor's principal value of largest size. A coupling is the size of eQVzz/h, for the isotope's tabulated quadrupole moment Q (Stone, IAEA, INDC(NDS)-0833, 2021).", "Spin–orbit coupling is left out, which can move the gradients at and beside I. In our tests it moved some heavy elements' by next to nothing, and Bi's in Bi₂Se₃ by over half.", "The remaining notes are on the crystal's structure and ground state.", "The gap in r²SCAN is typically 20 to 30% too narrow, by our tests."], "values": {"sites": {"Li": {"Vzz_1e21_V_per_m2": 0.0}, "Ba": {"Vzz_1e21_V_per_m2": 0.0}, "I": {"Vzz_1e21_V_per_m2": 0.0}, "O": {"Vzz_1e21_V_per_m2": 13.9, "asymmetry": 0.0, "Vzz_axis": "along ⟨100⟩ (towards a neighbouring I)", "isotope": "17O", "quadrupole_coupling_size_MHz": 8.6, "highest_NQR_line_MHz": 2.58}}}, "structure": {"cell": {"a": 8.199}, "sites": [["Li", "4a", 0, 0, 0], ["Ba", "8c", 0.25, 0.25, 0.25], ["I", "4b", 0.5, 0.5, 0.5], ["O", "24e", 0.2696, 0, 0]], "relaxed_in": "r²SCAN", "starting_structure": "a calculated one from the Materials Project"}, "ground_state": {"method": "r²SCAN", "program": "dft", "energy_above_hull_meV_per_atom": 0, "magnetic_order": "none"}, "notes_on_the_results": {"notes": ["Among the atoms of O, Vzz lies along 3 different directions.", "By Löwdin's projections, O's p orbital along the axis of Vzz holds 1.45 electrons, and the two across it 1.79 each on average. These counts move charge from anions to cations, so they compare only between sites with like neighbours, and to about 0.03 electron. In our tests such counts followed large changes of a gradient, but not always those of about 10%."]}, "run_times": {"this_property": ["r²SCAN single point with electric field gradients (10 atoms, 7×7×7 k-mesh): 7 s on 4 vCPUs (Intel Xeon).", "r²SCAN single point (10 atoms, 7×7×7 k-mesh): 6 s on 4 vCPUs (AMD EPYC).", "Together these used 52 vCPU-seconds."]}}